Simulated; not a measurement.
{"formula": "Ru2Ir3", "space_group": "C2/c", "property": "optical response and colour of a metal", "method": {"name": "r²SCAN", "program": "dft", "known_error": "In our tests on 21 metals, its reflectance near 633 nm missed the measured one by 4 percentage points in the median, but by 19 to 28 in copper, TiN and AuAl₂, and in an earlier test by 38 in VN."}, "notes": ["The spectrum is that of independent particles, without local fields or spin–orbit coupling. The free electrons' damping isn't calculated, but taken as 0.1 eV. The transitions between bands are smeared by 0.1 eV, and their lifetimes, which would smooth peaks and dips, are left out.", "A reflectance is a flat surface's at normal incidence, and the colour is that of its mirror reflection in daylight. They and ε are means over polarisations. The film is free-standing and has that mean ε, and the sunlight is AM1.5G. The sphere is far smaller than the wavelength, and a value for a range is a mean over photon energy. The dip is the lowest clear local minimum from 390 to 750 nm, and its place is only rough.", "The lowest plasmon is taken as the first energy at which ε₁ rises through zero with an ε₂ under 2, or under 5 if that zero is sharp."], "values": {"unscreened_plasma_energy_of_free_electrons_eV": 7.62, "least_unscreened_plasma_energy_over_polarisations_eV": 7.52, "polarisation_of_plasmon_and_onset": "none, as they are those of the mean ε", "lowest_plasmon_eV": null, "interband_onset_eV": null, "reflectance_percent": {"450 nm": 72, "550 nm": 67, "633 nm": 63, "650 nm": 63}, "permittivity_at_633_nm": {"ε1": 1.3, "ε2": 36}, "dip_in_reflectance": {"wavelength_nm": 630, "reflectance_percent": 63}, "interband_ε2": {"0.5 eV": 76, "0.75 eV": 48, "1 eV": 36, "1.25 eV": 43, "1.5 eV": 37, "2 eV": 36, "3 eV": 29, "5 eV": 8.2}, "colour_CIELAB": {"L*": 85, "a*": -2, "b*": -4, "C*": 5}, "sunlight_absorbed_by_an_opaque_piece_percent": 28, "daylight_through_a_10_nm_film_percent": 8, "width_of_hyperbolic_range_eV": 0.0, "absorption_of_a_small_sphere_in_water_um2_per_um3": {"400 to 700 nm": 6.4, "700 to 1350 nm": 3.1}, "mean_interband_ε2_from_800_to_2500_nm": 45}, "structure": {"cell": {"a": 9.084, "b": 4.718, "c": 6.961, "beta": 110.99}, "sites": [["Ru", "8f", 0.2011, 0.1672, 0.1505], ["Ir", "4e", 0, 0.834, 0.25], ["Ir", "8f", 0.1011, 0.3329, 0.4506]], "relaxed_in": "r²SCAN", "starting_structure": "a calculated one from the Alexandria database"}, "ground_state": {"method": "r²SCAN", "program": "dft", "energy_above_hull_meV_per_atom": 17, "magnetic_order": "none"}, "notes_on_the_results": {"notes": ["The free electrons' plasma energy is 7.62 eV (7.8 at 32° from a, 7.5 along b and 7.5 at 53° from c). The mean ε₁ first rises through zero at 1.92 eV, but with an ε₂ of 35 that is too damped to count as a plasmon. The mean ε has no plasmon up to 24 eV.", "Up to 8 eV, the mean ε₂ of the transitions between bands has a local peak of 49 at 2.4 eV. It is already over 1 at 0.3 eV, the lowest energy that is looked at, so no onset is given.", "At 633 nm, by axis, ε is −14 + 39i at 17° from a, 8.5 + 34i along b and 9.0 + 35i at 38° from c. Depending on the polarisation, the reflectance runs from 59 to 70%, a contrast of 11 points.", "The absorption of a small sphere of it in water has no strong, clear peak between 0.5 and 5 eV, but rises to 37 μm² per μm³ by 5 eV. The sphere's plasmon needs ε₁ near −3.5 and a small ε₂.", "From 1.72 eV to 2.41 eV, ε₁ is negative for one polarisation and positive for another. But to count as hyperbolic it has to be larger in size than ε₂ in both, and no such range is 0.05 eV wide. Within that stretch it comes nearest at 2.15 eV, where ε is −13 + 42i at 19° from a and 13 + 42i along b."]}, "run_times": {"this_property": ["r²SCAN single point with independent-particle optics (10 atoms, 450 k-points, 179 bands, k·p interpolation between the k-points): 2.5 min on 16 vCPUs (AMD EPYC)."]}}